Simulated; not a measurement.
{"formula": "TiNbNiAu", "space_group": "P4mm", "property": "plasma frequency and Fermi velocity", "method": {"name": "r²SCAN", "program": "The DFT code and BoltzTraP2 26.3.1", "known_error": "In our tests on 28 metals, its plasma frequencies missed the measured ones by 13% in the median and were mostly too high, most of all in the magnets Fe and FeSn, at 1.7 and 2.6 times the measured."}, "notes": ["BoltzTraP2 interpolated the bands from 288 irreducible k-points. The sums over the Fermi surface are at 300 K, without spin–orbit coupling. The plasma frequency is Drude's, unscreened. All electrons are taken to have one mean free path λ, which isn't calculated. Correlations that make electrons heavier are left out."], "values": {"plasma_frequency_eV": 4.35, "rms_fermi_velocity_1e5_m_per_s": 4.74, "resistivity_times_mean_free_path_1e-16_ohm_m2": 12.5, "lowest_plasma_frequency_eV": 3.5, "highest_plasma_frequency_eV": 4.71, "resistivity_times_mean_free_path_along_best_axis_1e-16_ohm_m2": 10.6, "resistivity_times_mean_free_path_along_worst_axis_1e-16_ohm_m2": 19.6}, "structure": {"cell": {"a": 3.207, "c": 6.035}, "sites": [["Ti", "1a", 0, 0, 0], ["Nb", "1b", 0.5, 0.5, 0.287], ["Ni", "1a", 0, 0, 0.4957], ["Au", "1b", 0.5, 0.5, 0.754]], "relaxed_in": "r²SCAN", "starting_structure": "a calculated one from the Alexandria database"}, "ground_state": {"method": "r²SCAN", "program": "dft", "energy_above_hull_meV_per_atom": 61, "magnetic_order": "none"}, "notes_on_the_results": {"notes": ["The plasma frequency is 4.71 eV in the ab plane and 3.50 along c, with a root mean square of 4.35. On their own k-mesh, these sums have 0.50 states per eV and atom at the Fermi level.", "The resistivity times λ is 10.6 × 10⁻¹⁶ Ω m² in the ab plane and 19.6 along c, with a harmonic mean of 12.5."]}, "run_times": {"this_property": ["r²SCAN single point with band energies, 3 runs (4 atoms, 720 k-points): from 13 s (bands at 126 k-points) to 25 s (bands at 320 k-points) on 4 vCPUs (Intel Xeon), summing to 58 s.", "BoltzTraP2, band interpolation and Boltzmann transport, 2 runs (4 atoms, 2 bands): 4 s (126 irreducible k-points) and 6 s (288 irreducible k-points) on 4 vCPUs (AMD EPYC).", "Together these used 4.5 vCPU-minutes."]}}